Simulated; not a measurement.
{"formula": "UBe13", "space_group": "Fm-3c", "property": "altermagnetism and spin splitting", "method": {"name": "r²SCAN", "program": "dft", "known_error": "Its classing of a given order agreed with a second analysis for all 137 antiferromagnets in our tests, so it is as sure as the calculated order and structure."}, "notes": ["These values belong to the calculated collinear order, which may well not be the real one, and another order would have others.", "In the calculated order, spins are opposed in all of the U–U pairs at 5.11 Å and in none at 7.23 Å. The real crystal's pattern can be another.", "The values leave out spin–orbit coupling.", "The remaining notes are on the crystal's structure and ground state.", "A partly filled 5f shell has several states in r²SCAN, and a calculation can end in one that is up to 0.1 eV per atom above the lowest, with another gap and another ranking of the magnetic orders. In our tests, r²SCAN's volumes for metals with moments on uranium ran from 4% too small to 7% too large.", "The moments on uranium are the spins alone, without the orbital moment, which opposes the spin and is usually as large or larger. The real moments on uranium, and their order, may be quite different, and in many such metals they vanish.", "DFT can miss strong correlation in the 5f bands of uranium, so the real states at the Fermi level may be quite different.", "r²SCAN can give a metal moments that are too large, or that the real one lacks, and can choose the wrong order."], "structure": {"cell": {"a": 10.227}, "sites": [["U", "8a", 0.25, 0.25, 0.25], ["Be", "8b", 0, 0, 0], ["Be", "96i", 0, 0.1146, 0.1763]], "relaxed_in": "r²SCAN", "starting_structure": "a measured one from the Crystallography Open Database"}, "values": {"is_altermagnet": false, "largest_spin_moment_within_a_sphere_μB": 2.24}, "ground_state": {"method": "r²SCAN", "program": "dft", "energy_above_hull_meV_per_atom": 0, "magnetic_order": "antiferromagnetic"}, "notes_on_the_results": {"notes": ["It isn't an altermagnet, since an inversion takes one spin's atoms to the other's, which makes the two spins' bands the same at every k-point. None of the orders that were searched is one."]}}